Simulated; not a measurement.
{"formula": "VMoF6", "space_group": "R-3", "property": "dielectric response", "method": {"name": "r²SCAN+U (U = 1 eV on V and 2.7 eV on Mo) finite displacements for the vibrations and the Born charges, by forces and Berry phases, and HSE06 perturbation theory for the electronic permittivity, at 0 K, in its magnetic order", "program": "dft", "known_error": "In our tests of this method on magnetic insulators in which HSE06 gave a value, most of them with a U, the electronic permittivity was typically 5% from the measured one (12 crystals, whose mean errors reached 10%), and the static one typically 7% (15, many measured at room temperature, whose mean errors reached 21%), but no tested crystal had a moment on a 4d or 5d metal."}, "notes": ["Perturbation theory here doesn't take r²SCAN with spin, so the electronic permittivity is HSE06's, on the same structure.", "The indices and the reflectance, at normal incidence, hold well below the gap and above the vibrations, and the polarisability is by Clausius and Mossotti's relation. A single permittivity is a mean over directions, and the single index and the reflectance follow from the mean electronic permittivity. The principal indices are listed lowest first, and the birefringence is their spread.", "Tensors have x along a and y in the plane of a and b, and a Born tensor is that of the atom at its site's listed position, with a row for each direction of the field.", "The listed frequencies are harmonic, at Γ and transverse, with each degenerate set given once. Stability away from Γ wasn't calculated.", "The remaining notes are on the crystal's structure and ground state.", "The gap in r²SCAN+U may be too narrow, but a U on Mo or W can also open a gap in a crystal that is really a metal.", "r²SCAN+U can choose the wrong magnetic order, or give one to a crystal that really has none."], "values": {"static_permittivity": 5.47, "electronic_permittivity": 2.7, "ionic_permittivity": 2.77, "refractive_index": 1.64, "principal_refractive_indices": [1.634, 1.634, 1.663], "birefringence": 0.029, "reflectance_below_the_gap": 0.059, "electronic_polarisability_Å3_per_formula_unit": 9.12, "static_permittivity_tensor": [[5.27, 0, 0], [0, 5.27, 0], [0, 0, 5.88]], "electronic_permittivity_tensor": [[2.67, 0, 0], [0, 2.67, 0], [0, 0, 2.76]], "born_charges_e": [{"site": "V", "mean": 3.72, "tensor": [[3.61, 0.55, 0], [-0.55, 3.61, 0], [0, 0, 3.94]]}, {"site": "Mo", "mean": 3.48, "tensor": [[3.45, -0.37, 0], [0.37, 3.45, 0], [0, 0, 3.54]]}, {"site": "F", "mean": -1.2, "tensor": [[-1.44, -0.53, 0.78], [-0.47, -0.91, 0.44], [0.79, 0.48, -1.25]]}], "infrared_active_frequencies_cm-1": [176, 217, 242, 246, 396, 400, 491, 494], "permittivity_that_each_adds": [0.27, 0.17, 0.15, 0.18, 0.0, 0.12, 0.69, 1.19], "other_optical_frequencies_cm-1": [132, 238, 254, 289, 462, 603], "highest_polar_longitudinal_frequency_cm-1": 658}, "structure": {"cell": {"a": 5.121, "c": 13.947}, "sites": [["V", "3a", 0, 0, 0], ["Mo", "3b", 0, 0, 0.5], ["F", "18f", 0.0134, 0.3718, 0.748]], "relaxed_in": "r²SCAN+U (U = 1 eV on V and 2.7 eV on Mo)", "starting_structure": "a guess, made by putting other elements into another crystal's structure, and relaxing or resizing it with learned potentials"}, "ground_state": {"method": "r²SCAN+U", "program": "dft", "energy_above_hull_meV_per_atom": 0, "magnetic_order": "ferromagnetic"}, "notes_on_the_results": {"notes": ["Of the 2.77 that the ions add to the mean permittivity, 1.19 comes from the vibration at 494 cm⁻¹ (kinetic energy 75% F and 21% V), 0.69 from that at 491 cm⁻¹ (76% F and 20% V) and 0.27 from that at 176 cm⁻¹ (95% F). The polar vibrations' mean frequency, weighted by what each adds and taken over inverse squares, is 324 cm⁻¹.", "The lowest optical vibration's kinetic energy is 100% F, and the highest one's 100% F.", "The structure's symmetry forbids piezoelectricity.", "For comparison, the crystal was relaxed again and calculated wholly in PBEsol, with a U of 4.38 eV on Mo and 2.4 eV on V. Its volume there is 1.3% larger. Its gap on the k-mesh is then 1.63 eV. That gives a mean electronic permittivity of 2.96 and a static one of 5.74, with the lowest vibration at 119 cm⁻¹. That relaxation, and any run in PBEsol with phonons or Berry phases, count in this record's times, but not in its values."]}, "run_times": {"this_property": ["r²SCAN+U finite-difference Γ-point phonons with their ground state (8 atoms, 162 k-points, spin-polarised): 1.9 min on 16 vCPUs (Intel Xeon).", "r²SCAN+U single point with Berry-phase polarisation (8 atoms, 6×6×6 k-mesh, spin-polarised): 18 s on 4 vCPUs (Intel Xeon).", "r²SCAN+U single point with Berry-phase polarisation, 8 runs (8 atoms, 6×6×6 k-mesh, spin-polarised): 14 to 43 s each on 16 vCPUs, summing to 3.4 min.", "HSE06 single point (8 atoms, 50 k-points, spin-polarised): 57 s on 16 vCPUs (Intel Xeon).", "HSE06 DFPT permittivity and Born charges with their ground state (8 atoms, 50 k-points, further k-points of its own for the field's response, spin-polarised): 1.9 min on 16 vCPUs (Intel Xeon).", "PBEsol+U single point, 5 runs (8 atoms, spin-polarised): from 6 s (4×4×4 k-mesh, light settings) to 13 s (7×7×7 k-mesh) on 4 vCPUs (AMD EPYC), summing to 42 s.", "PBEsol+U search for the lowest filling of the orbitals, 2 runs (8 atoms, 3×3×3 k-mesh, spin-polarised, light settings): 3 to 12 s each on 4 vCPUs (AMD EPYC).", "PBEsol+U relaxation (8 atoms, 98 k-points, spin-polarised, 7 steps): 16 s on 4 vCPUs (AMD EPYC).", "PBEsol+U single point with band energies, 3 runs (8 atoms, 7×7×7 k-mesh, spin-polarised): from 11 s (bands at 22 k-points) to 17 s (bands at 93 k-points) on 4 vCPUs (AMD EPYC), summing to 44 s.", "PBEsol+U DFPT Γ-point phonons, permittivity and Born charges with their ground state (8 atoms, 162 k-points, further k-points of its own for the field's response, spin-polarised): 37 s on 16 vCPUs (AMD EPYC).", "Together these used 2.5 vCPU-hours."]}}